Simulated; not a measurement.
{"formula": "C6H2Cl3OTl", "space_group": "C2/c", "property": "refractive index and optical absorption", "method": {"name": "r²SCAN+rVV10 by independent particles, moved to HSE06's gap, without excitons, local fields, phonons or spin–orbit coupling", "program": "dft", "known_error": "In our tests on 54 crystals with direct gaps over 1.2 eV, it missed the refractive index measured below the gap by 3% on average, while Abbe numbers were about a quarter too high, and absorption near the edge was often only half the measured."}, "notes": ["Local fields would lower the index and the absorption most for light polarised perpendicular to its chains. If p, d or f levels of Tl form a band edge, spin–orbit coupling mixes them, which can brighten a weak or forbidden transition, though not one that parity forbids.", "The onsets share the error of HSE06's gap. In our tests on ten halides of Tl or Pb, HSE06 without spin–orbit coupling missed the measured gap by 0.3 eV on average, either way.", "In our tests on five halides of Tl or Pb, HSE06's gap with the coupling was 0.4 to 1.0 eV narrower than the measured one.", "Coordinates of k are in the reciprocal axes of the conventional cell.", "The remaining notes are on the crystal's structure and ground state.", "The gap in r²SCAN+rVV10 is typically 20 to 30% too narrow, by our tests.", "With spin–orbit coupling a gap in r²SCAN+rVV10 is usually too narrow, so it needn't be nearer the real one than the gap without."], "caution": "Some of these results are doubtful; see the notes after them.", "values": {"refractive_index_at_long_wavelengths": 1.98, "electronic_permittivity": 3.91, "refractive_index_at_589_nm": 2.06, "refractive_index_at_589_nm_by_polarisation": {"along b": 1.84, "nearly perpendicular to the ab plane": 2.1, "at 9° from a": 2.21}, "birefringence_at_long_wavelengths": 0.334, "birefringence_at_589_nm": 0.374, "abbe_number": 16, "onset_of_direct_absorption_at_1_per_μm_eV": 3.47, "onset_above_band_gap_eV": 0.11, "onset_of_direct_absorption_at_10_per_μm_eV": 4.1, "direct_absorption_at_589_nm_per_μm": 0, "efficiency_of_an_ideal_solar_cell_0.5_μm_thick_by_direct_absorption_percent": 1.4}, "structure": {"cell": {"a": 30.305, "b": 3.744, "c": 16.165, "beta": 121.79}, "sites": [["Tl", "8f", 0.0125, 0.2153, 0.1179], ["H", "8f", 0.1813, 0.3547, 0.9444], ["H", "8f", 0.2141, 0.2658, 0.7222], ["C", "8f", 0.0995, 0.3952, 0.0327], ["C", "8f", 0.1188, 0.3385, 0.9706], ["C", "8f", 0.1371, 0.4572, 0.6238], ["C", "8f", 0.1692, 0.409, 0.9952], ["C", "8f", 0.1878, 0.3807, 0.6514], ["C", "8f", 0.2035, 0.4502, 0.5866], ["O", "8f", 0.0516, 0.326, 0.0074], ["Cl", "8f", 0.0756, 0.1749, 0.8539], ["Cl", "8f", 0.1187, 0.3571, 0.7064], ["Cl", "8f", 0.2331, 0.1468, 0.3789]], "relaxed_in": "r²SCAN+rVV10", "starting_structure": "a measured one from the Crystallography Open Database"}, "ground_state": {"method": "r²SCAN+rVV10", "program": "dft", "energy_above_hull_meV_per_atom": 316, "magnetic_order": "none"}, "notes_on_the_results": {"notes": ["Every transition is moved up by 0.59 eV, which makes the least direct gap 3.40 eV, as in HSE06. The band gap in HSE06 is 3.36 eV, and without phonons nothing is absorbed between the two.", "The transition across r²SCAN+rVV10's least direct gap, at a point near k = (0, 0.5, 0), is weak: its Kane energy 2|p|²/m is 0.03 eV, as a mean over polarisations. The first transition at that point whose mean Kane energy is 1 eV or more lies 1.29 eV higher.", "The polarisations' onsets lie close together: their spread, from where one reaches 1 per μm to where all do, is 0.08 eV.", "Up to 10 eV, the mean ε₂, smoothed by 0.1 eV, has 5 peaks, of which the lowest in energy and the most prominent are 3.3 at 4.4 eV, 4.5 at 4.9 eV, 4.4 at 5.4 eV and 3.4 at 6.0 eV.", "Spin–orbit coupling, which is left out, narrows the least direct gap by 0.20 eV, and may move the onsets by as much.", "The remaining notes are on the crystal's structure and ground state.", "The ground state's band edges weren't searched for again with spin–orbit coupling, so its gap with that may be too wide."]}, "run_times": {"this_property": ["HSE06 single point with band energies (52 atoms, 12 k-points, bands at 5 k-points): 45 s on 32 vCPUs (AMD EPYC).", "r²SCAN+rVV10 single point with independent-particle optics (52 atoms, 40 k-points, 20-point k-mesh for the optics, 294 bands, k·p interpolation between the k-points): 59 s on 16 vCPUs (AMD EPYC).", "r²SCAN+rVV10 single point with independent-particle optics (52 atoms, 40 k-points, 1 k-point for the optics, 83 empty bands): 42 s on 16 vCPUs (AMD EPYC).", "Together these used 51 vCPU-minutes."]}}